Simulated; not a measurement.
{"formula": "Sr4(CN2)N2", "space_group": "Pnma", "property": "surface energy and band edges", "of": {"face": "(0 0 1)", "termination": "Sr, with Sr at 0.78 Å and N at 1.00 Å beneath it as cut"}, "method": {"name": "r²SCAN on a slab, with HSE06 for the band edges that are marked so", "program": "dft", "known_error": "In our tests on ten faces, ionisation energies were on average 0.4 eV off in HSE06 and 0.8 in r²SCAN, and up to 1.1 and 1.7 too low (MgO), and seven faces' affinities 0.3 and 0.4 eV off on average, and up to 0.9 and 1.2; the surface energy is untested."}, "notes": ["The band edges are the crystal's own, and leave out the face's states in the gap.", "The cut breaks 12.8 Sr–N (2.60 to 2.97 Å) and 8.5 Sr–C (3.04 Å) bonds per nm², besides 4.3 Sr–N (3.24 Å) contacts, for the two new faces together.", "The slab is bare and stoichiometric. A learned potential (PET-OMat) chose its cut and starting positions, from which r²SCAN relaxed it, with its middle held. A reconstruction may have been missed.", "The remaining notes are on the crystal's structure and ground state.", "The gap in r²SCAN is typically 20 to 30% too narrow, by our tests."], "caution": "Some of these results are doubtful; see the notes after them.", "values": {"surface_energy_J_per_m2": 0.56, "ionisation_energy_eV": 2.29, "electron_affinity_eV": 0.76, "ionisation_energy_hse06_eV": 2.2, "electron_affinity_hse06_eV": 0.06, "gap_at_face_eV": 0.16, "empty_surface_states_below_conduction_bottom_eV": 1.37, "tensile_surface_stress_averaged_over_directions_N_per_m": 0.7, "outer_atoms_move_out_from_slab_middle_A": {"Sr": -0.04}}, "structure": {"cell": {"a": 12.27, "b": 3.815, "c": 14.417}, "sites": [["Sr", "4c", 0.0946, 0.25, 0.185], ["Sr", "4c", 0.1591, 0.25, 0.7607], ["Sr", "4c", 0.3752, 0.25, 0.4674], ["Sr", "4c", 0.3866, 0.25, 0.9028], ["C", "4c", 0.3515, 0.25, 0.097], ["N", "4c", 0.013, 0.25, 0.8795], ["N", "4c", 0.2204, 0.25, 0.3302], ["N", "4c", 0.2598, 0.25, 0.0622], ["N", "4c", 0.4448, 0.25, 0.1298]], "relaxed_in": "r²SCAN", "starting_structure": "a measured one from the Crystallography Open Database", "slab": {"atoms": 72, "thickness_A": 28.8, "surface_cell": {"a": 3.82, "b": 12.27, "gamma": 90.0}}}, "ground_state": {"method": "r²SCAN", "program": "dft", "energy_above_hull_meV_per_atom": 0, "magnetic_order": "none"}, "notes_on_the_results": {"notes": ["HSE06 was run on a mesh that is coarse for a slab with no gap, so its band edges are less sure.", "HSE06 changes the step in potential across the face by 0.6 eV, far more than usual, so its band edges are less sure."]}, "run_times": {"this_property": ["The learned potential PET-OMat, first guess at the structure, which DFT may not use (36 atoms): 10 s on 4 vCPUs (AMD EPYC).", "The learned potential PET-OMat, screening and relaxations of candidate slabs, 4 runs: from 2.3 min (at most 128 atoms, 1 face) to 16 min (at most 128 atoms, 13 faces) on 16 vCPUs (AMD EPYC), summing to 28 min.", "r²SCAN relaxation in a fixed cell, 7 runs (cell with vacuum): from 33 s (36 atoms, 10 k-points, 7 steps) to 3.5 min (108 atoms, 12 k-points, 9 steps) on 16 vCPUs (AMD EPYC), summing to 8.9 min.", "r²SCAN single point, 11 runs: from 13 s (36 atoms, 10 k-points, cell with vacuum) to 2.8 min (72 atoms, 75 k-points, cell with vacuum) on 16 vCPUs (AMD EPYC), summing to 10 min.", "r²SCAN single point (36 atoms, 12 k-points, cell with vacuum): 47 s on 4 vCPUs (AMD EPYC).", "r²SCAN single point with band energies, 3 runs (cell with vacuum): from 68 s (72 atoms, 16 k-points, bands at 21 k-points) to 4.1 min (72 atoms, 75 k-points, bands at 21 k-points) on 16 vCPUs (AMD EPYC), summing to 7.9 min.", "r²SCAN single point with band energies (36 atoms, 12 k-points, bands at 1 k-point): 20 s on 4 vCPUs (AMD EPYC).", "HSE06 single point (36 atoms, 12 k-points): 34 s on 32 vCPUs (AMD EPYC).", "HSE06 single point, 3 runs (cell with vacuum): from 86 s (36 atoms, 10 k-points) to 2.5 min (72 atoms, 5 k-points) on 16 vCPUs (AMD EPYC), summing to 5.8 min.", "Together these used 16 vCPU-hours.", "These runs were for 3 cuts of its faces together."]}}